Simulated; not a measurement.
{"formula": "Mg(AsF6)2", "space_group": "P-1", "property": "large polarons", "method": {"name": "r²SCAN+rVV10, by Fröhlich's model and Feynman's solution of it, from the band masses, the Born charges and the vibrations at Γ, with the response to a field in r²SCAN", "program": "dft", "known_error": "In our tests on six simple semiconductors and halides, the electrons' coupling lay within 20% of the value that follows from measurements in five (listed by Devreese, arXiv:cond-mat/0004497) and was half of it in CuCl (whose measured phonon we took from memory), and holes, edges of d or f bands and compounds of Pb, Bi or Po weren't tested."}, "notes": ["Spin–orbit coupling is left out. Where an edge is made of the levels of As, other than s levels, it can change that carrier's mass severalfold, and the other values change with the mass.", "Masses are in electron masses, at the polar phonons' energy from each band edge, and α is the Fröhlich coupling. The model leaves out short-range forces, which can trap a carrier whatever its α.", "Here k is in the reciprocal vectors of the cell that is given.", "The remaining notes are on the crystal's structure and ground state.", "The gap of a halide in r²SCAN+rVV10 is typically 25 to 35% too narrow, by our tests."], "values": {"electron_frohlich_coupling": 3.41, "electron_polaron_binding_meV": 224, "electron_polaron_mass_m_e": 1.9, "hole_frohlich_coupling": null, "hole_polaron_binding_meV": null, "hole_polaron_mass_m_e": null, "mean_longitudinal_polar_phonon_meV": 62}, "structure": {"cell": {"a": 4.818, "b": 5.165, "c": 8.346, "alpha": 74.37, "beta": 89.49, "gamma": 62.41}, "sites": [["Mg", "1a", 0, 0, 0], ["As", "2i", 0.2638, 0.5054, 0.7395], ["F", "2i", 0.0197, 0.2743, 0.427], ["F", "2i", 0.0168, 0.7229, 0.8689], ["F", "2i", 0.0825, 0.2668, 0.8056], ["F", "2i", 0.4407, 0.7292, 0.7091], ["F", "2i", 0.4651, 0.7361, 0.0679], ["F", "2i", 0.4865, 0.7393, 0.3595]], "relaxed_in": "r²SCAN+rVV10", "starting_structure": "a guess, made by putting other elements into another crystal's structure, and relaxing or resizing it with learned potentials"}, "ground_state": {"method": "r²SCAN+rVV10", "program": "dft", "energy_above_hull_meV_per_atom": 0, "magnetic_order": "none"}, "notes_on_the_results": {"notes": ["ε∞ is 2.05 and ε₀ is 4.00, and 1/ε∞ − 1/ε₀, as a mean over directions, is 0.237. The longitudinal polar modes that screen most lie between 41 and 98 meV.", "Electrons, at Γ: the conductivity mass is 0.91, and α uses ⟨√m⟩² = 0.92. Summed over the polar modes, α is 3.41, and with a mean phonon of 62 meV the length √(ħ/2mω) is 8.2 Å. The polaron is bound by 224 meV, and its mass is 1.9.", "Holes, at a point near k = (−0.03, 0.08, 0.46): the conductivity mass is 14, and α uses ⟨√m⟩² = 16. Summed over the polar modes, α is 14.08, and with a mean phonon of 62 meV the length √(ħ/2mω) is 2.0 Å. The polaron is bound by 1490 meV, and its mass is 10000. The polaron's binding and mass are unsure, since so strongly coupled a carrier may well trap itself and hop, which a large polaron's model doesn't describe. None of these numbers for the holes counts as a value, since in r²SCAN+rVV10 another valley at a point near k = (0.49, 0.19, −0.1), or a flat stretch of the band, lies within 0.05 eV of their edge, and the model leaves that out."]}, "run_times": {"this_property": ["r²SCAN+rVV10 finite-difference Γ-point phonons with their ground state (15 atoms, 60 k-points): 83 s on 16 vCPUs (AMD EPYC).", "r²SCAN DFPT permittivity and Born charges with their ground state (15 atoms, 60 k-points, further k-points of its own for the field's response): 15 s on 16 vCPUs (AMD EPYC).", "r²SCAN+rVV10 single point with band energies, 5 runs (15 atoms, 60 k-points): from 4 s (bands at 15 k-points) to 18 s (bands at 393 k-points) on 16 vCPUs (AMD EPYC), summing to 41 s.", "r²SCAN+rVV10 single point with band energies (15 atoms, 60 k-points, bands at 1 k-point): 10 s on 4 vCPUs (AMD EPYC).", "Together these used 38 vCPU-minutes."]}}